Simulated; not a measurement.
{"formula": "NaGdAs2O7", "space_group": "C2", "property": "band gap", "method": {"name": "HSE06, without phonons or spin–orbit coupling", "program": "dft", "known_error": "In our tests on crystals other than halides to which it gave 4 to 6 eV, HSE06 missed 14 measured band gaps by 0.4 eV on average, nearly always too narrow, and 28 edges of absorption by as much, either way."}, "notes": ["The least direct gap is taken within one spin.", "HSE06 with spin–orbit coupling isn't set up here for magnets.", "Coordinates of k are in the reciprocal axes of the conventional cell.", "The remaining notes are on the crystal's structure and ground state.", "r²SCAN can choose the wrong magnetic order, or give one to a crystal that really has none."], "caution": "The crystal's structure or ground state is in some doubt; see the notes after the results.", "structure": {"cell": {"a": 7.156, "b": 9.29, "c": 4.999, "beta": 102.15}, "sites": [["Na", "2a", 0, 0, 0], ["Gd", "2a", 0, 0.6157, 0], ["As", "4c", 0.2127, 0.2898, 0.415], ["O", "2b", 0, 0.2292, 0.5], ["O", "4c", 0.1296, 0.8013, 0.2882], ["O", "4c", 0.1831, 0.4464, 0.2504], ["O", "4c", 0.2485, 0.6538, 0.7858]], "relaxed_in": "r²SCAN", "starting_structure": "a calculated one from the Alexandria database"}, "values": {"band_gap_eV": 5.68, "gap_type": "indirect", "valence_top_at": "zone-boundary point k = (0, 0, 0.5)", "conduction_bottom_at": "Γ", "least_direct_gap_eV": 5.75, "least_direct_gap_at": "Γ", "band_gap_with_spin_orbit_eV": null}, "ground_state": {"method": "r²SCAN", "program": "dft", "energy_above_hull_meV_per_atom": 27, "band_gap_eV": 4.4, "magnetic_order": "ferromagnetic", "kind_of_order_is_decided_in_this_method": false}, "notes_on_the_results": {"notes": ["Both edges belong to the majority spin.", "The remaining notes are on the crystal's structure and ground state.", "The magnetic order is undecided, since the lowest states are too close to rank with confidence.", "The gap depends on the order: in r²SCAN and on the same k-points, another state, with opposed spins and no net moment, has a gap that is 0.07 eV wider."]}, "run_times": {"this_property": ["HSE06 single point with band energies (11 atoms, 36 k-points, bands at 4 k-points, spin-polarised): 44 s on 16 vCPUs (Intel Xeon)."]}}